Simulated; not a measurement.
{"title": "Selective deposition: Mo(NtBu)₂(NMe₂)₂ [bis(tert-butylimido)bis(dimethylamido)molybdenum] on a layer of the inhibitor AcOH [acetic acid] on amorphous Si₃N₄ with 4.3 NH₂ and 4.3 NH per nm²", "layer": {"each_molecule_binds_by": "AcOH + NH₂* → C₂H₃O₂* + NH₃", "molecules_in_the_full_cell": 5, "molecules_per_nm2": 4.3, "note": "The layer is taken as given here, whether or not it would form and last at a process's temperature."}, "notation": "A star marks what is bound to the surface, and an inhibitor's group is written as its formula in square brackets.", "series": [{"series": "Selective deposition: Mo(NtBu)₂(NMe₂)₂ [bis(tert-butylimido)bis(dimethylamido)molybdenum] on a layer of AcOH [acetic acid] on each surface", "what_changes": "the surface"}, {"series": "Selective deposition: each precursor on a layer of AcOH [acetic acid] on amorphous Si₃N₄ with 4.3 NH₂ and 4.3 NH per nm²", "what_changes": "the precursor"}, {"series": "Selective deposition: Mo(NtBu)₂(NMe₂)₂ [bis(tert-butylimido)bis(dimethylamido)molybdenum] on a layer of each inhibitor on amorphous Si₃N₄ with 4.3 NH₂ and 4.3 NH per nm²", "what_changes": "the inhibitor"}], "method": {"slab": "The slab was cut from a glass that learned NEP potentials quenched from the melt, and that r²SCAN+rVV10 relaxed to zero stress. Its lower part is held, and the cut bonds there are capped with H. The learned PET-MAD-S 1.6 annealed both the glass and the slab's top, and r²SCAN+rVV10 then chose among several forms. Learned potentials proposed the layer's packing. For this record DFT relaxed all but the 39 held atoms of the slab's 125 (Si₃₁C₁₀H₃₃N₄₁O₁₀), in a periodic cell of 10.73 by 10.87 Å at 87° (1.16 nm²) that is 30 Å high. Those atoms and that height are the full layer's.", "dft": "Plane-wave PAW DFT, with a cutoff of 540 eV (around which the plane waves fade out), the Γ point alone, Gaussian smearing of 0.01 eV and a dipole correction. Each gas is one molecule in a box, at the same cutoff. Structures were converged on r²SCAN+rVV10's own forces, to 0.05 eV/Å, or at worst 0.1, unless a doubt says otherwise, by our optimiser, in which a learned potential only chooses the next point. Each energy is then a single point with a search for lower electronic states, magnetic ones included. The values in HSE06-D3(BJ), optB88-vdW, rev-vdW-DF2 and ωB97M-V are such single points on r²SCAN+rVV10's structures, and not those methods' own minima or saddles.", "search": "The structures were proposed by the potential PET-MAD (PET-MAD-S 1.6, learned from r²SCAN without spin), with D3(BJ) added. For binding, the whole precursor was dropped on the layer from up to 32 starts, and the lowest were briefly annealed with the layer. A reaction's own start counts as bound too, unless the potential's way in to it has a hump that would hinder it. A lower start behind such a hump is noted, or listed as a reaction if it binds by over 1.8 eV. Each search's energies count from the lowest, in DFT, of a few forms of the layer alone, among them any lower one that it had itself made. These reactions were searched, unless a note says otherwise: the sort that is fastest on the clean face and up to two others, at the roomiest places that the layer leaves, and the likeliest of a few sorts of attack on the inhibitor. For each, the precursor was lowered into the layer from up to 32 starts, held with its bonds half made, and annealed. The lowest structures were climbed to saddles, or scanned along those bonds. Where the top was low, the precursor was also drawn back out by stages, to look for a higher point on its way in. DFT then converged the best path's top and its products, but didn't follow the path between them. A saddle has a negative curvature in DFT along the reacting bonds, and may have soft unstable motions besides. Where none was reached, the top is a structure that springs held, without the springs' energy, which can lie above or below the true saddle. Where the way in has a top too, the values are for the one whose free energy at 500 K is estimated to be higher, and each rate takes whichever is higher by its own method and temperature. A second learned potential also annealed some of the best structures, and its structure is used where DFT found that clearly lower. A lower pose or path, or another reaction altogether, may exist.", "states": "All of these are r²SCAN+rVV10's, unless a key names another method. An atom's number is its place in the cell, and a bonded neighbour is any atom within about 1.3 times the sum of the covalent radii, which at a saddle can be a mere contact. Energies count from the surface before the step, with any arriving gas far away. A slab's gap and edges are those of the whole thin slab at its k-points, surface states and underside included, so they aren't the material's own. The dipole is the whole cell's, and is positive where its positive end is on top. The room above a site is the mean distance to the inhibitors' nearest heavy atom from points 1.5, 3 and 4.5 Å above it, each counted up to 6 Å. Positions are those of the precursor and the atoms that hold it, with the vacuum along +z.", "rates": "Rates are by transition-state theory, from each named method's energies on r²SCAN+rVV10's structures, with a value for each temperature. The spread is the range of the methods' logarithms. rev-vdW-DF2 and optB88-vdW are close kin, so their agreement shows little. Gases are ideal, with their translation, rigid rotation, symmetry number and spin. Calculated vibrations are r²SCAN+rVV10's harmonic ones, of the whole molecule and of the surface's light atoms that it engages. A small imaginary one counts as real, and any under 50 cm⁻¹ is raised to that. Estimated vibrations come from a rule of ours, which turns a gas's rigid motions into soft vibrations and is fitted to calculated ones, so their prefactors are only typical ones. On 919 calculated states, most of them outside that fit, it misses the free energy's thermal part by 12% on average (about 13-fold in a rate at 280 °C), and by far more with bulky ligands, so it's shifted to match a like calculated state where there is one. For a bulky precursor that is bonded or reacting on an insulator's layer, that shift instead comes from fits of ours to how tightly its structure is held, made on about 4,000 calculated states. With each face left out in turn, they miss those states' thermal part by 5% on average (about threefold in a rate at 250 °C). They're less sure in the most crowded states, and at a top that is no saddle. Every site is taken to cover 0.2 nm², to match the calculated one, to ignore its neighbours and to trap each molecule that strikes it while it's empty. Desorption follows from that by detailed balance. “At once” marks a constant over kT/h, about 10¹³ s⁻¹, where this theory fails and no spread is given. A reaction's rate is how fast an unreacted site is converted for good, if that were its only reaction. A product can fall back until its by-product leaves, or until a further step uses it up, which is assumed to take a second. Only the time that a site spends unreacted is counted, so a rate can exceed that step's. The rate includes the wait for a molecule, so it can't exceed the collisions, and methods that all reach that limit may still differ on the barrier. Tunnelling, other conformers and a weakly bound molecule's free gliding are left out, so the spread isn't the whole error. These are single steps on an ideal face, and not rates of growth."}, "known_errors": ["This method's transition states missed our check against measurements: r²SCAN+rVV10 put 18 of 19, mostly of small molecules on silicon and metals, lower against the gas than experiments do, and was off by 0.38 eV on average (76% of their mean size, or 3.7 decades in a rate at 250 °C), and rev-vdW-DF2 by 0.30 eV (59%). A second check judged r²SCAN+rVV10's mean errors by pass marks that we fixed beforehand. Its measurements are mostly of small molecules, and its desorptions mostly of weakly bound ones, near 200 K. The 55 free-energy barriers to desorption from metals were 22% off, mostly too high, which passes, but is no better than guessing one value for all (rev-vdW-DF2 was 30% off, mostly too low, and misses). Without Au and Ag r²SCAN+rVV10's error is 32%, which would miss. The 31 on bare oxides and graphite were 18% off, which passes (rev-vdW-DF2 was 29% off, and misses). The 20 prefactors of desorption were 1.5 decades off, mostly too high, which only just passes, but is no better than guessing one value for all. The 16 free-energy barriers to a first reaction on metals were 26% off, mostly too low, which misses (rev-vdW-DF2 was 26% off, mostly too low, and misses). The 14 free-energy barriers to a layer's decomposition on metals were 51% off, mostly too high, which misses, and is no better than guessing one value for all (rev-vdW-DF2 was 50% off, and misses). The worst was four times too high, in a perfect layer that left its fragments no free site, and 3 more layers gave no value. The 10 chances that a precursor reacts at a collision were 4.2 decades off, too high in 8, which misses, and is no better than guessing one value for all (rev-vdW-DF2 was 4.0 decades off, too high in 8, and misses). About half of those references are our estimates from the dose that saturates a face, whereas the calculation is for its best site. The 12 chances that H₂ or CH₄ reacts at a collision with a metal were 1.6 decades off, too high in 12, which passes (rev-vdW-DF2 was 1.0 decades off, too high in 10, and passes). The 43 full layers' densities were 27% off, which misses. On metals the outcome was right for 42 of 43 molecules that react on heating, and 18 of 27 that leave whole, which misses. Another 5 of its slowest cases hadn't ended. No rate was checked for a precursor of Mo, Ru or Hf, on a native oxide, or for any precursor on a layer.", "The layer is one packing in a small periodic cell, on an ideal slab, and a missing molecule repeats in every cell. A real layer has a range of gaps, and boundaries and dirt, and can spread aside to make room. A co-reactant can also change it, as by hydrolysing a silane's remaining ligands. So these numbers don't say whether a real film grows. No barrier in a layer has been checked against a measurement.", "Forty cases on layers were searched again, from another seed and with twice the effort. In r²SCAN+rVV10, 76 bound states moved by 0.06 eV on average (5% of the binding), and three were lower by 0.2 to 0.9 eV. 126 reactions' tops moved by 0.15 eV (13% of their mean distance from the gas's level): 12 were lower by 0.2 to 1.3 eV, and 14 higher by 0.2 to 1.0. So the fastest rate at 250 °C moved over a hundredfold on 17 of 75 faces. Both searches share their potentials and their rules for sites, and can miss the same path.", "Outside the rates, energies are electronic ones, extrapolated to no smearing, with no zero-point, thermal or entropy terms and no spin–orbit coupling. They hold for this slab and coverage, and the slab's size wasn't varied for this case.", "These are calculated steps on ideal slabs, and no forecast of whether or where a film grows, even where the methods agree. A rule that we built on such steps called 22 of 50 published cases of selective deposition rightly (44%), where always saying “no selectivity” gets 25.", "The Si₃N₄ slab isn't in its lowest form. The values here count from the slab as it was prepared, unless they say otherwise."], "doubts": ["This is one patch of 1.2 nm² of one glass, whose sites differ from each other and from other patches'. Its top has tetrahedra that share an edge, which may be unusually reactive."], "on_the_full_layer": {"the_layer_alone": {"room_above_the_roomiest_site_Å": 3.1, "gap_eV": {"r²SCAN+rVV10": 3.98, "HSE06-D3(BJ)": 4.91}, "band_edges_from_the_vacuum_eV": {"r²SCAN+rVV10": {"highest_filled": -5.24, "lowest_empty": -1.26}, "HSE06-D3(BJ)": {"highest_filled": -5.87, "lowest_empty": -0.96}}, "dipole_e_Å": 0.0}, "binding": {"doubts": ["Some of these results are doubtful; see the notes after them."], "value": {"quantity": "adsorption energy of the whole precursor, which is negative where it binds", "eV": {"r²SCAN+rVV10": -0.95, "HSE06-D3(BJ)": -0.98, "optB88-vdW": -1.27, "rev-vdW-DF2": -0.81, "ωB97M-V": -1.07}, "agreement": "The slab's 5 methods with dispersion agree on the sign, and span 0.46 eV, or 48% of r²SCAN+rVV10's value."}, "held_by": "no bond or hydrogen bond, going by distances", "shortest_distances_Å": {"its N to an inhibitor's C": 2.94}, "height_of_its_Mo_above_the_undisturbed_layer's_highest_heavy_atom_Å": 1.8, "bader_charge_of_the_bound_molecule_e": 0.05, "notes_on_the_results": {"doubts": ["The bound precursor comes within 2.7 Å of its periodic image, so its energy includes that contact."]}}, "reactions": [{"sort": "exchange of its NMe₂ with the face's N–H", "equation": "N–H* + Mo(NtBu)₂(NMe₂)₂ → N–Mo(NtBu)₂(NMe₂)* + HNMe₂"}, {"sort": "an attack at the O that anchors the inhibitor, with a ligand going to the face's Si", "equation": "[C₂H₃O₂]* + Mo(NtBu)₂(NMe₂)₂ → NMe₂* + [C₂H₃O₂]Mo(NtBu)₂(NMe₂)"}], "not_searched": ["The clean face's reaction N–H* + Mo(NtBu)₂(NMe₂)₂ → N–Mo(NtBu)(NHtBu)(NMe₂)₂* wasn't searched here.", "The clean face's reaction Mo(NtBu)₂(NMe₂)₂ → MoC₁₂H₃₀N₄*, with new covalent bonds, with further changes of bonds wasn't searched here."], "rates": {"celsius": [150, 250, 350], "gas_pressure_Pa": 10, "log10_collisions_with_a_site_per_second": [4.2, 4.1, 4.1], "the_whole_molecule": {"vibrations": "estimated", "entropy_of_adsorption_J_per_mol_K_at_250_C_and_1_bar": -226, "desorption": {"log10_prefactor_per_second_at_250_C": 19.7, "arrhenius_activation_energy_eV_at_250_C": {"r²SCAN+rVV10": 0.84, "rev-vdW-DF2": 0.7, "optB88-vdW": 1.16, "HSE06-D3(BJ)": 0.86, "ωB97M-V": 0.96}, "log10_rate_constant_per_second": {"r²SCAN+rVV10": [9.7, 11.7, 12.9], "rev-vdW-DF2": [11.4, 13.0, "at once"], "optB88-vdW": [5.9, 8.5, 10.3], "HSE06-D3(BJ)": [9.4, 11.4, 12.7], "ωB97M-V": [8.3, 10.5, 11.9], "spread": [5.5, 4.5, null]}}, "log10_share_of_sites_taken_if_it_did_not_react": {"r²SCAN+rVV10": [-5.6, -7.6, -8.9], "rev-vdW-DF2": [-7.2, -8.9, -10.0], "optB88-vdW": [-1.7, -4.4, -6.3], "HSE06-D3(BJ)": [-5.3, -7.3, -8.7], "ωB97M-V": [-4.1, -6.4, -7.9], "spread": [5.5, 4.5, 3.7]}}, "reactions": [{"equation": "N–H* + Mo(NtBu)₂(NMe₂)₂ → N–Mo(NtBu)₂(NMe₂)* + HNMe₂"}, {"equation": "[C₂H₃O₂]* + Mo(NtBu)₂(NMe₂)₂ → NMe₂* + [C₂H₃O₂]Mo(NtBu)₂(NMe₂), where the inhibitor's group is in square brackets", "vibrations": "estimated", "over_its_transition_state_from_the_bound_molecule": {"log10_prefactor_per_second_at_250_C": 8.6, "log10_rate_constant_per_second": {"r²SCAN+rVV10": [-18.9, -13.6, -10.0], "rev-vdW-DF2": [-19.7, -14.3, -10.6], "optB88-vdW": [-19.4, -14.0, -10.4], "HSE06-D3(BJ)": [-22.2, -16.3, -12.3], "ωB97M-V": [-18.1, -13.0, -9.5], "spread": [4.1, 3.3, 2.8]}}, "log10_rate_per_site_per_second_if_it_were_the_only_reaction": {"r²SCAN+rVV10": [-24.5, -21.2, -18.9], "rev-vdW-DF2": [-26.9, -23.2, -20.6], "optB88-vdW": [-21.1, -18.5, -16.6], "HSE06-D3(BJ)": [-27.4, -23.6, -20.9], "ωB97M-V": [-22.2, -19.4, -17.4], "spread": [6.3, 5.1, 4.3]}}]}}, "on_the_layer_with_one_molecule_missing": {"the_layer_alone": {"room_above_the_roomiest_site_Å": 3.6, "gap_eV": {"r²SCAN+rVV10": 4.02, "HSE06-D3(BJ)": 4.93}, "band_edges_from_the_vacuum_eV": {"r²SCAN+rVV10": {"highest_filled": -5.16, "lowest_empty": -1.15}, "HSE06-D3(BJ)": {"highest_filled": -5.79, "lowest_empty": -0.87}}, "dipole_e_Å": 0.08}, "binding": {"value": {"quantity": "adsorption energy of the whole precursor, which is negative where it binds", "eV": {"r²SCAN+rVV10": -0.99, "HSE06-D3(BJ)": -1.03, "optB88-vdW": -1.27, "rev-vdW-DF2": -0.84, "ωB97M-V": -1.11}, "agreement": "The slab's 5 methods with dispersion agree on the sign, and span 0.43 eV, or 43% of r²SCAN+rVV10's value."}, "held_by": "no bond or hydrogen bond, going by distances", "shortest_distances_Å": {"its N to an inhibitor's H": 2.45}, "height_of_its_Mo_above_the_undisturbed_layer's_highest_heavy_atom_Å": 2.1, "bader_charge_of_the_bound_molecule_e": 0.04}, "reactions": [{"sort": "exchange of its NMe₂ with the face's N–H", "equation": "N–H* + Mo(NtBu)₂(NMe₂)₂ → N–Mo(NtBu)₂(NMe₂)* + HNMe₂"}, {"sort": "an attack at the O that anchors the inhibitor, with a ligand going to the face's Si", "equation": "[C₂H₃O₂]* + Mo(NtBu)₂(NMe₂)₂ → NMe₂* + [C₂H₃O₂]Mo(NtBu)₂(NMe₂)", "outcome": "DFT converged a saddle. On the way in between the inhibitors, the potential found no hump that lay above both its own top of the reaction and a level 1.1 eV under the gas.", "doubts": ["Some of these results are doubtful; see the notes after them."], "values": [{"quantity": "energy of the saddle, from the layer and the gas apart", "eV": {"r²SCAN+rVV10": 1.25, "HSE06-D3(BJ)": 1.39, "optB88-vdW": 1.05, "rev-vdW-DF2": 1.55, "ωB97M-V": 1.02}, "agreement": "The slab's 5 methods with dispersion agree on the sign, and span 0.53 eV, or 42% of r²SCAN+rVV10's value."}, {"quantity": "barrier, from the bound precursor to the saddle", "eV": {"r²SCAN+rVV10": 2.24, "HSE06-D3(BJ)": 2.42, "optB88-vdW": 2.31, "rev-vdW-DF2": 2.39, "ωB97M-V": 2.13}, "agreement": "The slab's 5 methods with dispersion span 0.29 eV, or 13% of r²SCAN+rVV10's value."}, {"quantity": "reaction energy with all the products on the surface, from the layer and the gas apart", "eV": {"r²SCAN+rVV10": -1.06, "HSE06-D3(BJ)": -1.07, "optB88-vdW": -1.27, "rev-vdW-DF2": -0.92, "ωB97M-V": -1.17}, "agreement": "The slab's 5 methods with dispersion agree on the sign, and span 0.35 eV, or 33% of r²SCAN+rVV10's value."}, {"quantity": "reaction energy with its last product in the gas, from the layer and the gas apart", "eV": {"r²SCAN+rVV10": -0.32, "HSE06-D3(BJ)": -0.25, "optB88-vdW": -0.31, "rev-vdW-DF2": -0.31, "ωB97M-V": -0.29}, "agreement": "The slab's 5 methods with dispersion agree on the sign, and span 0.07 eV, or 22% of r²SCAN+rVV10's value."}], "states": [{"state": "the reaction's top", "energy_eV": 1.25, "lengths_Å": {"Mo122–O110": 3.37, "N152–Si71": 2.3, "Mo122–N152": 2.11, "O110–Si71": 1.68}, "height_of_its_Mo_above_the_undisturbed_layer's_highest_heavy_atom_Å": 0.0, "bonded_neighbours_Å": {"Si71": "O110 1.68, N70 1.79, N66 1.82, N58 1.93, N152 2.30", "O110": "C109 1.33, Si71 1.68", "Mo122": "N127 1.74, N141 1.77, N161 1.95, N152 2.11", "N152": "C151 1.46, C153 1.48, Mo122 2.11, Si71 2.30"}, "bader_charges_e": {"Si71": 3.15, "O110": -1.45, "Mo122": 2.25, "N152": -1.21}, "gap_eV": {"r²SCAN+rVV10": 2.96, "HSE06-D3(BJ)": 3.91}, "dipole_e_Å": 0.48}, {"state": "the products on the surface", "energy_eV": -1.06, "lengths_Å": {"Mo122–O110": 2.06, "N152–Si71": 1.72, "Mo122–N152": 5.83, "O110–Si71": 6.13}, "height_of_its_Mo_above_the_undisturbed_layer's_highest_heavy_atom_Å": 2.3, "bonded_neighbours_Å": {"Si71": "N152 1.72, N66 1.75, N58 1.80, N70 1.80", "O110": "C109 1.31, Mo122 2.06", "Mo122": "N127 1.74, N141 1.76, N161 1.95, O110 2.06, C109 2.68", "N152": "C151 1.45, C153 1.46, Si71 1.72"}, "bader_charges_e": {"Si71": 3.17, "O110": -1.22, "Mo122": 2.32, "N152": -1.52}, "gap_eV": {"r²SCAN+rVV10": 3.12, "HSE06-D3(BJ)": 4.07}, "dipole_e_Å": 0.39}, {"state": "the surface without what leaves", "energy_eV": -0.32, "lengths_Å": {"N152–Si71": 1.72}, "bonded_neighbours_Å": {"Si71": "N152 1.72, N66 1.75, N70 1.80, N58 1.80", "N152": "C151 1.46, C153 1.46, Si71 1.72"}, "bader_charges_e": {"Si71": 3.17, "N152": -1.52}, "gap_eV": {"r²SCAN+rVV10": 3.95, "HSE06-D3(BJ)": 4.86}, "dipole_e_Å": 0.17}], "notes_on_the_results": {"doubts": ["Its saddle wasn't followed down to the reactants and the products."]}}], "not_searched": ["The clean face's reaction N–H* + Mo(NtBu)₂(NMe₂)₂ → N–Mo(NtBu)(NHtBu)(NMe₂)₂* wasn't searched here.", "The clean face's reaction Mo(NtBu)₂(NMe₂)₂ → MoC₁₂H₃₀N₄*, with new covalent bonds, with further changes of bonds wasn't searched here."], "rates": {"celsius": [150, 250, 350], "gas_pressure_Pa": 10, "log10_collisions_with_a_site_per_second": [4.2, 4.1, 4.1], "the_whole_molecule": {"vibrations": "estimated", "entropy_of_adsorption_J_per_mol_K_at_250_C_and_1_bar": -226, "desorption": {"log10_prefactor_per_second_at_250_C": 19.7, "arrhenius_activation_energy_eV_at_250_C": {"r²SCAN+rVV10": 0.88, "rev-vdW-DF2": 0.72, "optB88-vdW": 1.16, "HSE06-D3(BJ)": 0.92, "ωB97M-V": 1.0}, "log10_rate_constant_per_second": {"r²SCAN+rVV10": [9.3, 11.3, 12.6], "rev-vdW-DF2": [11.1, 12.7, "at once"], "optB88-vdW": [5.9, 8.6, 10.3], "HSE06-D3(BJ)": [8.8, 10.9, 12.3], "ωB97M-V": [7.8, 10.1, 11.6], "spread": [5.2, 4.1, null]}}, "log10_share_of_sites_taken_if_it_did_not_react": {"r²SCAN+rVV10": [-5.1, -7.2, -8.5], "rev-vdW-DF2": [-6.9, -8.6, -9.8], "optB88-vdW": [-1.8, -4.5, -6.3], "HSE06-D3(BJ)": [-4.6, -6.8, -8.2], "ωB97M-V": [-3.6, -6.0, -7.5], "spread": [5.1, 4.1, 3.5]}}, "reactions": [{"equation": "N–H* + Mo(NtBu)₂(NMe₂)₂ → N–Mo(NtBu)₂(NMe₂)* + HNMe₂"}, {"equation": "[C₂H₃O₂]* + Mo(NtBu)₂(NMe₂)₂ → NMe₂* + [C₂H₃O₂]Mo(NtBu)₂(NMe₂), where the inhibitor's group is in square brackets", "vibrations": "estimated", "over_its_transition_state_from_the_bound_molecule": {"log10_prefactor_per_second_at_250_C": 9.3, "log10_rate_constant_per_second": {"r²SCAN+rVV10": [-17.4, -12.3, -8.8], "rev-vdW-DF2": [-19.1, -13.7, -10.0], "optB88-vdW": [-18.3, -13.0, -9.4], "HSE06-D3(BJ)": [-19.5, -14.0, -10.2], "ωB97M-V": [-16.1, -11.3, -8.0], "spread": [3.4, 2.7, 2.2]}}, "log10_rate_per_site_per_second_if_it_were_the_only_reaction": {"r²SCAN+rVV10": [-22.5, -19.5, -17.4], "rev-vdW-DF2": [-26.0, -22.3, -19.8], "optB88-vdW": [-20.0, -17.5, -15.7], "HSE06-D3(BJ)": [-24.1, -20.8, -18.5], "ωB97M-V": [-19.7, -17.2, -15.5], "spread": [6.3, 5.1, 4.3]}}]}}, "run_times": ["annealing of the layer with the learned potential PET-MAD and D3(BJ), 2 runs (121 to 125 atoms): 413 to 1,062 s each on 16 vCPUs (AMD EPYC).", "search for the precursor's poses on the layer with the learned potential PET-MAD and D3(BJ), 2 runs (168 to 172 atoms): 917 to 1,082 s each on 16 vCPUs (AMD EPYC).", "search for the precursor's reaction in the layer with the learned potential PET-MAD and D3(BJ), 4 runs (168 to 172 atoms): 2,769 to 3,568 s each on 16 vCPUs (AMD EPYC).", "r²SCAN+rVV10 relaxation of a molecule in the DFT code, with the learned potential PET-MAD choosing the steps, 3 runs (45 to 47 atoms): 57 to 282 s each on 16 vCPUs (AMD EPYC).", "r²SCAN+rVV10 single point of a molecule in the DFT code, with a search for lower electronic states, 3 runs (45 to 47 atoms): 56 to 73 s each on 16 vCPUs (AMD EPYC).", "r²SCAN+rVV10 relaxation, with the learned potential PET-MAD choosing the steps, 25 runs (121 to 172 atoms): 20 to 395 s each on 16 vCPUs (AMD EPYC, Intel Xeon).", "anneals by molecular dynamics, and relaxations with a learned potential, and not DFT, 6 runs (168 to 172 atoms): 65 to 215 s each on one shared H100.", "r²SCAN+rVV10 single point, with a search for lower electronic states, 17 runs (121 to 172 atoms): 42 to 512 s each on 16 vCPUs (AMD EPYC, Intel Xeon).", "r²SCAN+rVV10 search for a saddle in the DFT code, with the learned potential PET-MAD choosing the steps, 8 runs (168 to 172 atoms): 87 to 661 s each on 16 vCPUs (AMD EPYC, Intel Xeon).", "r²SCAN+rVV10 relaxation of a molecule in the DFT code, with the learned potential PET-MAD choosing the steps (10 atoms): 20 s on 8 vCPUs (AMD EPYC).", "r²SCAN+rVV10 single point of a molecule in the DFT code, with a search for lower electronic states (10 atoms): 21 s on 8 vCPUs (AMD EPYC).", "rev-vdW-DF2 single point, with a search for lower electronic states, 3 runs (121 to 127 atoms): 36 to 50 s each on 16 vCPUs (AMD EPYC).", "optB88-vdW single point, with a search for lower electronic states, 3 runs (121 to 127 atoms): 48 to 61 s each on 16 vCPUs (AMD EPYC, Intel Xeon).", "HSE06-D3(BJ) single point, with a search for lower electronic states (125 atoms): 14 s on one H200.", "ωB97M-V single point, with a search for lower electronic states (125 atoms): 32 s on one H100.", "rev-vdW-DF2 single point of a molecule in the DFT code, with a search for lower electronic states, 3 runs (45 to 47 atoms): 29 to 184 s each on 16 vCPUs (AMD EPYC, Intel Xeon).", "optB88-vdW single point of a molecule in the DFT code, with a search for lower electronic states, 3 runs (45 to 47 atoms): 32 to 93 s each on 16 vCPUs (AMD EPYC, Intel Xeon).", "HSE06-D3(BJ) single point of a molecule in the DFT code, with a search for lower electronic states (47 atoms): 15 s on one H200.", "ωB97M-V single point of a molecule in the DFT code, with a search for lower electronic states (47 atoms): 24 s on one H200.", "rev-vdW-DF2 single point of a molecule in the DFT code, with a search for lower electronic states (10 atoms): 14 s on 8 vCPUs (AMD EPYC).", "optB88-vdW single point of a molecule in the DFT code, with a search for lower electronic states (10 atoms): 15 s on 8 vCPUs (AMD EPYC).", "HSE06-D3(BJ) single point of a molecule in the DFT code, with a search for lower electronic states (10 atoms): 18 s on 8 vCPUs (AMD EPYC).", "ωB97M-V single point of a molecule in the DFT code, with a search for lower electronic states (10 atoms): 42 s on 8 vCPUs (AMD EPYC).", "HSE06-D3(BJ) single point of a molecule in the DFT code, with a search for lower electronic states, 2 runs (45 atoms): 76 to 262 s each on 16 vCPUs (AMD EPYC, Intel Xeon).", "ωB97M-V single point of a molecule in the DFT code, with a search for lower electronic states, 2 runs (45 atoms): 428 to 626 s each on 16 vCPUs (AMD EPYC, Intel Xeon).", "rev-vdW-DF2 single points on 7 structures in the DFT code, with a search for lower electronic states, 2 runs (168 to 172 atoms): 452 to 554 s each on 16 vCPUs (Intel Xeon).", "optB88-vdW single points on 7 structures in the DFT code, with a search for lower electronic states, 2 runs (168 to 172 atoms): 254 to 832 s each on 16 vCPUs (AMD EPYC, Intel Xeon).", "HSE06-D3(BJ) single points on 7 structures in the DFT code, with a search for lower electronic states, 2 runs (168 to 172 atoms): 1,214 to 1,499 s each on 16 vCPUs (AMD EPYC).", "ωB97M-V single points on 7 structures in the DFT code, with a search for lower electronic states, 2 runs (168 to 172 atoms): 4,861 to 5,608 s each on 16 vCPUs (AMD EPYC).", "HSE06-D3(BJ) single point, with a search for lower electronic states (121 atoms): 15 s on one H100.", "ωB97M-V single point, with a search for lower electronic states (121 atoms): 34 s on one H200.", "r²SCAN+rVV10 force constants by finite differences in the DFT code, 7 runs (47 to 168 atoms): 259 to 1,780 s each on 16 vCPUs (AMD EPYC, Intel Xeon).", "HSE06-D3(BJ) single point, with a search for lower electronic states (127 atoms): 135 s on 16 vCPUs (AMD EPYC).", "ωB97M-V single point, with a search for lower electronic states (127 atoms): 483 s on 16 vCPUs (AMD EPYC)."]}